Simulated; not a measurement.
{"formula": "FeCo2Pt9", "space_group": "P4/mmm", "property": "magnetic ground state among collinear orders", "method": {"name": "r²SCAN", "program": "dft", "known_error": "On metals of V to Ni other than oxides and halides in our tests, it told rightly whether a magnet has a net moment or is an antiferromagnet in 82 of 96, made strong magnets' net moments 14% too large on average, and gave moments to 13 of 22 that have no magnetic order. Its competing phases and elements may have used any of our builds. Put on one zero, their energies agreed within 0.13 meV per atom in nine of ten, but about one magnetic run in fifty ended in another state."}, "notes": ["The moments are spins alone, and a site's is that within a sphere whose radius is about 0.4 of its atom's shortest bond.", "A label such as Pt1 counts that element's sites, in the structure's order.", "The values with spin–orbit coupling rest on a further run, with no atom moved and the spins started along c. All the others leave it out.", "Moments that are too large can reverse the polarisation's sign, as they do in iron.", "r²SCAN puts the magnetic metals Cr, Fe and Co too low in energy beside many of their compounds, so one that has been made can seem unstable, most of all where that element is among its competing phases.", "In our tests r²SCAN made most magnetic metals' net moments too large, a few by over half. A weak moment can be several times too large, and even a large one may not be real."], "caution": "Some of these results are doubtful; see the notes after them.", "structure": {"cell": {"a": 3.877, "c": 11.628}, "sites": [["Fe", "1a", 0, 0, 0], ["Co", "2g", 0, 0, 0.3349], ["Pt", "1c", 0.5, 0.5, 0], ["Pt", "2e", 0, 0.5, 0.5], ["Pt", "2h", 0.5, 0.5, 0.3333], ["Pt", "4i", 0, 0.5, 0.1663]], "relaxed_in": "r²SCAN", "starting_structure": "a calculated one from the Alexandria database"}, "values": {"magnetic_order": "ferromagnetic", "kind_of_order_is_decided_in_this_method": true, "net_moment_μB_per_formula_unit": 10.94, "magnetisation_T": 0.73, "site_moments_μB": {"Fe": 3.56, "Co": 2.29, "Pt1": 0.39, "Pt2": 0.33, "Pt3": 0.34, "Pt4": 0.37}, "spin_polarisation_at_fermi_level_percent": -8, "with_spin_orbit": {"sizes_of_spin_moments_μB": {"Fe": 3.54, "Co": 2.28, "Pt": 0.33}, "net_spin_moment_μB_per_formula_unit": 10.69}, "without_it_on_the_same_k_points": {"sizes_of_spin_moments_μB": {"Fe": 3.56, "Co": 2.3, "Pt": 0.33}, "net_spin_moment_μB_per_formula_unit": 10.71}, "list_of_orders": [{"order": "parallel spins", "energy_meV_per_magnetic_atom": 0}, {"order": "spins opposed in none of the Co–Co pairs at 3.85 Å, half of the Fe–Fe pairs at 3.87 Å and none of the Co–Fe pairs at 3.90 Å", "energy_meV_per_magnetic_atom": 14.7}, {"order": "spins opposed in all of the Co–Co pairs at 3.85 Å, none of the Fe–Fe pairs at 3.87 Å and all of the Co–Fe pairs at 3.90 Å", "energy_meV_per_magnetic_atom": 21}, {"order": "Co opposed to Fe (spins opposed in none of the Co–Co pairs at 3.85 Å, none of the Fe–Fe pairs at 3.87 Å and all of the Co–Fe pairs at 3.90 Å)", "energy_meV_per_magnetic_atom": 42}]}, "ground_state": {"method": "r²SCAN", "program": "dft", "energy_above_hull_meV_per_atom": 2}, "notes_on_the_results": {"notes": ["By their coarse meshes of k-points, the list's energies can be several meV off.", "The polarisation is averaged over about 0.1 eV, and is negative since it favours the minority spin.", "This is the lowest state found from 15 collinear starts. The list's distances and energies, per Fe or Co atom, are from rougher runs with fewer k-points, on the structure relaxed from parallel spins. With the two compared states relaxed and with the full k-points, the best other state lies 5.8 meV per Fe or Co atom higher. The list leaves out further states, from +24 up."]}}